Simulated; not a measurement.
{"formula": "SrMgF4", "space_group": "P2_1", "property": "relaxed structure and ground state", "method": {"name": "rVV10", "program": "VASP 6.6.1", "in_general": "The crystal is relaxed with density functional theory in VASP, a plane-wave PAW code, using rVV10, a nonlocal van der Waals functional, with spin. DFT starts from a learned potential's guess (PET-MAD or PET-OMat) where that lies near the starting structure, and from the starting structure too where the guess goes far. A few collinear magnetic orders are tried wherever a moment survives, and the relaxation keeps the starting symmetry unless such an order lowers it. All this is at 0 K, for perfectly ordered crystals, without zero-point energy, spin–orbit coupling or a Hubbard U. VASP gives the energies, forces and stresses, and our own optimiser moves the atoms and the cell, with the stress corrected for the finite cutoff."}, "values": {"volume_Å3_per_atom": 13.51, "density_g_per_cm3": 3.85, "formation_energy_eV_per_atom": -3.898, "band_gap_eV": 6.42, "least_direct_gap_eV": 6.42, "magnetic_order": "none"}, "structure": {"cell": {"a": 7.528, "b": 17.042, "c": 7.852, "beta": 104.98}, "sites": [["Sr", "2a", 0.1569, 0, 0.1633], ["Sr", "2a", 0.1504, 0.6701, 0.6598], ["Sr", "2a", 0.1675, 0.3348, 0.665], ["Sr", "2a", 0.1821, 0.681, 0.1678], ["Sr", "2a", 0.2148, 0.0194, 0.6833], ["Sr", "2a", 0.2313, 0.3549, 0.1824], ["Mg", "2a", 0.3266, 0.8597, 0.4566], ["Mg", "2a", 0.3263, 0.8571, 0.9556], ["Mg", "2a", 0.3328, 0.1936, 0.9605], ["Mg", "2a", 0.3397, 0.1926, 0.4557], ["Mg", "2a", 0.3387, 0.5246, 0.4622], ["Mg", "2a", 0.3433, 0.5252, 0.9585], ["F", "2a", 0.088, 0.9201, 0.8692], ["F", "2a", 0.095, 0.584, 0.3848], ["F", "2a", 0.0979, 0.9251, 0.4309], ["F", "2a", 0.1004, 0.2594, 0.9297], ["F", "2a", 0.1134, 0.2601, 0.3723], ["F", "2a", 0.1114, 0.5892, 0.9144], ["F", "2a", 0.1594, 0.7656, 0.4284], ["F", "2a", 0.1711, 0.1002, 0.3998], ["F", "2a", 0.1712, 0.4337, 0.9015], ["F", "2a", 0.1782, 0.0989, 0.9408], ["F", "2a", 0.2134, 0.4256, 0.4474], ["F", "2a", 0.2102, 0.7559, 0.9085], ["F", "2a", 0.2716, 0.1901, 0.6912], ["F", "2a", 0.2724, 0.8584, 0.1931], ["F", "2a", 0.3383, 0.548, 0.7102], ["F", "2a", 0.3516, 0.5056, 0.2122], ["F", "2a", 0.3855, 0.8705, 0.72], ["F", "2a", 0.3892, 0.2074, 0.2206], ["F", "2a", 0.4197, 0.9727, 0.4533], ["F", "2a", 0.423, 0.9682, 0.0071], ["F", "2a", 0.4308, 0.3058, 0.9473], ["F", "2a", 0.4337, 0.6342, 0.4437], ["F", "2a", 0.4522, 0.298, 0.5288], ["F", "2a", 0.452, 0.6302, 0.0419]], "relaxed_in": "rVV10", "starting_structure": "a measured one from the Crystallography Open Database", "before_relaxation": {"space_group": "P2_1", "cell": {"a": 7.493, "b": 16.925, "c": 7.825, "beta": 105.04}, "sites": [["Sr", "2a", 0.1619, 0, 0.1651], ["Sr", "2a", 0.1635, 0.6701, 0.6649], ["Sr", "2a", 0.1692, 0.3342, 0.6655], ["Sr", "2a", 0.1836, 0.6773, 0.1689], ["Sr", "2a", 0.2084, 0.0159, 0.6802], ["Sr", "2a", 0.2217, 0.3509, 0.1805], ["Mg", "2a", 0.329, 0.8571, 0.4579], ["Mg", "2a", 0.3296, 0.8553, 0.9568], ["Mg", "2a", 0.3317, 0.1908, 0.9597], ["Mg", "2a", 0.3367, 0.1904, 0.4568], ["Mg", "2a", 0.3366, 0.5228, 0.4621], ["Mg", "2a", 0.3408, 0.523, 0.9577], ["F", "2a", 0.0934, 0.9186, 0.8749], ["F", "2a", 0.0952, 0.5835, 0.3906], ["F", "2a", 0.0993, 0.922, 0.4246], ["F", "2a", 0.1006, 0.2561, 0.9221], ["F", "2a", 0.1079, 0.2565, 0.3804], ["F", "2a", 0.1103, 0.5874, 0.9095], ["F", "2a", 0.1631, 0.7637, 0.4274], ["F", "2a", 0.1717, 0.0972, 0.4035], ["F", "2a", 0.1715, 0.4314, 0.9036], ["F", "2a", 0.1778, 0.0958, 0.9344], ["F", "2a", 0.2035, 0.4248, 0.4416], ["F", "2a", 0.2036, 0.7564, 0.9114], ["F", "2a", 0.2838, 0.1893, 0.6962], ["F", "2a", 0.2872, 0.8586, 0.1963], ["F", "2a", 0.3337, 0.5418, 0.7102], ["F", "2a", 0.3437, 0.5101, 0.2099], ["F", "2a", 0.3753, 0.867, 0.719], ["F", "2a", 0.3776, 0.2042, 0.2174], ["F", "2a", 0.4252, 0.97, 0.4613], ["F", "2a", 0.4286, 0.966, 0.0008], ["F", "2a", 0.4302, 0.3029, 0.9537], ["F", "2a", 0.4351, 0.6329, 0.4534], ["F", "2a", 0.4467, 0.297, 0.5192], ["F", "2a", 0.4481, 0.6293, 0.0251]]}}, "measured": ["Measured at 298 K: a = 7.493 Å, b = 16.925 Å, c = 7.825 Å and β = 105.04° (Ishizawa et al., Acta Crystallographica C, 2001; COD 2012071). The relaxed volume is 1.5% larger. In the measured cell, the relaxed fractional coordinates put every atom within 0.13 Å of its measured place."], "notes_on_the_results": {"notes": ["Relaxed SrMgF₄: space group P2_1, 72 atoms in the primitive cell, 13.51 Å³ per atom, 3.85 g/cm³", "Neighbours: Sr1 and Sr3 have 9 F at 2.40 to 2.70 Å. Sr2 has 10 F (7 at 2.39 to 2.63 and 3 at 3.11 to 3.41 Å) and 2 Mg at 3.42 and 3.46 Å [1 more F at 3.64 Å]. Sr4 has 9 F (7 at 2.46 to 2.63 and 2 at 2.97 to 3.09 Å) [1 more F at 3.23 Å]. Sr5 has 10 F at 2.51 to 3.16 Å [2 more F at 3.42 to 3.51 Å]. Sr6 has 10 F at 2.44 to 2.96 Å. Mg1, Mg2, Mg3, Mg4, Mg5 and Mg6 have 6 F at 1.92 to 2.06 Å [MgF₆ octahedron, angles 76 to 103°]. F1, F2, F3, F4, F5, F6, F7, F8 and F9 have 1 Mg at 2.00 to 2.05 Å and 3 Sr at 2.45 to 2.66 Å. F10 has 1 Mg at 1.97 Å and 3 Sr (1 at 2.46, 1 at 2.51 and 1 at 2.97 Å). F11 and F12 have 1 Mg at 1.92 Å and 2 Sr at 2.39 to 2.46 Å. F13 and F14 have 2 Mg at 2.00 to 2.04 Å (153 to 157° apart) and 2 Sr (1 at 2.56 to 2.58 and 1 at 2.94 to 3.09 Å). F15, F22 and F24 have 2 Mg at 1.95 to 2.02 Å (137 to 157° apart) and 1 Sr at 2.49 to 2.63 Å. F16 has 2 Mg at 2.01 and 2.02 Å (161° apart) and 3 Sr (1 at 2.71, 1 at 3.16 and 1 at 3.23 Å). F17, F19, F20, F21 and F23 have 2 Mg at 1.95 to 2.06 Å (134 to 153° apart) and 2 Sr at 2.61 to 2.96 Å. F18 has 2 Mg at 1.99 Å (154° apart) and 2 Sr at 2.76 and 3.41 Å. The shortest Sr–Mg distance is 3.34 Å, Mg–Mg 3.70 Å and Sr–Sr 3.92 Å.", "Formation energy: −3.898 eV per atom, from fcc Sr (space group Fm-3m), hcp Mg (space group P6_3/mmc) and F₂ molecules.", "Magnetism: no moments survive from a start with parallel spins.", "Band gap (rVV10): 6.42 eV, direct, at Γ."]}, "run_times": {"this_calculation": ["The learned potential PET-MAD, first guess at the structure, which DFT may not use (72 atoms): 14 s on 4 vCPUs (Intel Xeon).", "VASP, rVV10 single point, 2 runs (72 atoms): 31 min (20 k-points) and 31 min (6 k-points, spin-polarised, light settings) on 32 vCPUs (AMD EPYC).", "The learned potential PET-OMat, finite-difference Hessian to precondition DFT's relaxation (72 atoms): 48 s on 4 vCPUs (AMD EPYC).", "VASP, rVV10 relaxation (72 atoms, 6 k-points, 5 steps): 56 min on 32 vCPUs (AMD EPYC).", "VASP, rVV10 single point with band energies (72 atoms, 12 k-points, bands at 47 k-points): 88 min on 32 vCPUs (AMD EPYC).", "Together these used 110 vCPU-hours."]}}